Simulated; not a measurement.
{"formula": "CuGaSe2", "space_group": "I-42d", "property": "point defect", "of": {"defect": "Ga vacancy"}, "method": {"name": "HSE06 supercell at one k-point, with the atoms relaxed from where r²SCAN left them after a search in PBEsol, and corrected for its size, with r²SCAN's changes of energy in a larger supercell of 128 atoms", "program": "VASP 6.6.1, with our DFT code for the band gap and the permittivities, and pydefect 0.10.1 for the correction", "known_error": "This sort of defect wasn't checked systematically, but donors' levels deeper than 0.1 eV were 0.3 eV from measured ones on average, and anion vacancies' 0.5 eV; those tests had no larger supercell and no relaxation in the hybrid."}, "notes": ["Charges from +1 to −3 were calculated, in a supercell of 48 atoms whose images lie 10.5 Å apart. There, at one mean-value k-point, away from Γ, VASP relaxed 23 defect structures with PBEsol, and then, with r²SCAN, the best at each charge that the defect held. A relaxation stops, often at its first step in the second functional, once it is predicted to gain under 4 meV more in the first or 8 meV in the second, and that gain is counted. One that runs out of steps may have up to 50 meV left. The size correction (after Kumagai and Oba) uses a static permittivity of 11.7 to 12.5 by axis.", "At a charge of −1 or above, the vacancy's holes can bond the anions around it in many ways. So further starting structures brought those anions together, or moved one towards the empty site. The most promising new structures, if any, were also relaxed in r²SCAN, and count where it finds them clearly lower. A still lower one isn't ruled out.", "Each charge's spin was chosen at a k-point that splits degenerate levels, and in PBEsol unless another came close there, so a higher one may be the true one.", "The remaining notes are on the crystal's structure and ground state.", "r²SCAN puts Cu's and Ag's filled d levels too high, so such a compound's gap is typically 0.6 to 1.1 eV too narrow, and can close."], "caution": "Some of these results are doubtful; see the notes after them.", "structure": {"cell": {"a": 5.608, "c": 11.099}, "sites": [["Cu", "4a", 0, 0, 0], ["Ga", "4b", 0, 0, 0.5], ["Se", "8d", 0.2464, 0.25, 0.125]], "relaxed_in": "r²SCAN", "starting_structure": "a measured one from the Crystallography Open Database"}, "values": {"host_band_gap_eV": 1.42, "stable_charges": [0, -1, -2, -3], "further_charges_may_be_stable": true, "transition_levels": [{"charges": "0/-1", "above_valence_band_eV": null, "below_conduction_band_eV": null}, {"charges": "-1/-2", "above_valence_band_eV": null, "below_conduction_band_eV": null}, {"charges": "-2/-3", "above_valence_band_eV": null, "below_conduction_band_eV": null}]}, "ground_state": {"method": "r²SCAN", "program": "our DFT code", "energy_above_hull_meV_per_atom": 0, "magnetic_order": "none"}, "notes_on_the_results": {"notes": ["VASP then relaxed the perfect cell and five of the defect's structures in HSE06, on the same lattice. The perfect cell's atoms moved by up to 0.03 Å, which gained 0.07 eV, and the defect's structures were given the same moves beforehand. The valence-band top is the perfect cell's highest level, moved by r²SCAN's step from its k-point to the true top. The gap of 1.42 eV is HSE06's by our DFT code on r²SCAN's structure, plus the 0.07 eV by which relaxing widened it at the cell's k-point.", "A carrier is widely spread in the hybrid. In so small a cell its exchange with itself and the size correction then make its level too deep, so that isn't settled. In our tests such acceptors came out 0.15 to 0.35 eV deeper than measured.", "With r²SCAN, VASP also relaxed the states that are stable or nearly so in a larger supercell, of 128 atoms whose images lie 15.8 Å apart, and corrected them likewise. That changed their energies by −0.05 eV at +1, +0.04 eV at 0, +0.04 eV at −1, +0.01 eV at −2 and −0.08 eV at −3. HSE06 wasn't run in that cell, and its energies at those charges are given the same changes.", "As the Fermi level rises through the gap, the defect's charge goes from 0 to −1, then −2, then −3. (0/−1) isn't settled, and came out 0.23 eV above the valence-band top and 1.19 eV below the conduction-band bottom. (−1/−2) isn't settled, and came out 0.64 eV above the valence-band top and 0.78 eV below the conduction-band bottom. (−2/−3) isn't settled, and came out 0.95 eV above the valence-band top and 0.47 eV below the conduction-band bottom. No positive state was found to be stable in the gap (though the crossing (+1/0) lies only 0.06 eV inside the valence band).", "Counting from the valence-band top, the study from r²SCAN's energies, in HSE06's gap of 1.35 eV on r²SCAN's structure, has (0/−1) at 0.03 eV; (−1/−2) at 0.33 eV; (−2/−3) at 0.63 eV.", "At a charge of −3, its 4 nearest Se (at first 2.42 Å away) move about 0.15 Å inwards. At a charge of −2, with one unpaired electron and 50% of the atoms' spin on two Se and two Cu, its 4 nearest Se (at first 2.42 Å away) move about 0.15 Å inwards. At a charge of −1, with two unpaired electrons, its 4 nearest Se (at first 2.42 Å away) move about 0.15 Å inwards. At a charge of 0, with one unpaired electron and 40% of the atoms' spin on two Se and two Cu, its 4 nearest Se (at first 2.42 Å away) move about 0.1 Å inwards.", "The defect's own relaxation in HSE06 gained 0.02 eV at +1, 0.03 eV at 0, 0.02 eV at −1, 0.02 eV at −2 and 0.02 eV at −3. At a charge of 0 a carrier has a wide orbital, which in so small a cell gains up to 0.12 eV too much by exchange with itself, so it may be bound that much less.", "The following capture's numbers are only for information, and aren't settled, since its level isn't. At a charge of −1 the defect can capture an electron from the conduction-band bottom, which frees 0.78 eV. The atoms then move, by 1.8 amu^½ Å in mass-weighted distance, and give 0.09 eV to phonons, so the emission peaks at 0.69 eV. Of that relaxation, 0.03 eV is the correction for the cell's size, mostly for the ions' polarisation beyond it. The motion and its forces are only those within the cell. They relax too little within the cell for the phonons' energy to be told from noise, but by a classical estimate the band is 0.16 eV wide at half its height at 300 K. As it came, that energy is 22 meV, for a Huang–Rhys factor of 4.0, which is only for information. The two states' parabolas cross 1.3 eV up, which is the classical barrier to capture without light. Any error in HSE06's gap passes into these energies.", "The study in r²SCAN has these doubts, which the hybrid hasn't tested. With the Fermi level at the valence-band top, Cu on Ga's site and a distant vacancy of Cu together cost 1.4 eV less, so there this vacancy may turn into such a pair."]}, "run_times": {"this_property": ["Our DFT code, r²SCAN single point (8 atoms, 75 k-points): 12 s on 4 vCPUs (Intel Xeon).", "Our DFT code, HSE06 single point with band energies (8 atoms, 5×5×5 k-mesh, bands at 1 k-point): 2.5 min on 16 vCPUs (Intel Xeon).", "Our DFT code, r²SCAN single point with band energies (8 atoms, 5×5×5 k-mesh, bands at 4 k-points): 17 s on 4 vCPUs (Intel Xeon).", "Our DFT code, r²SCAN DFPT Γ-point phonons, permittivity and Born charges with their ground state (8 atoms, 245 k-points, further k-points of its own for the field's response): 2.4 min on 16 vCPUs (Intel Xeon).", "pydefect, finite-size charge corrections, 34 runs: 2 to 3 s each on 4 vCPUs, summing to 76 s.", "Its runs, timed or not, include those on the perfect crystal, and the semilocal search for the defect's structures."]}}